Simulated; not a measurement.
{"formula": "RbCuZnSe2", "space_group": "Cmme", "property": "Bader charges", "method": {"name": "r²SCAN+rVV10, with Bader's analysis of the density", "program": "our DFT code", "known_error": "In our tests on over 100 crystals, our DFT code's and VASP's mean charges of an element differed by 0.01 e in the median, and by about 0.3 e at most, in perchlorates, where our DFT code's match a calculation with all the electrons."}, "notes": ["A Bader charge is not an oxidation state: in a salt it's usually smaller, and in an alloy it also counts how the atoms share the space.", "Our own script averages the atoms' charges, and gives any maximum of the density on a bond between two like atoms of a non-metal or metalloid to those atoms.", "The remaining notes are on the crystal's structure and ground state.", "r²SCAN+rVV10 puts Cu's and Ag's filled d levels too high, so such a compound's gap is typically 0.6 to 1.1 eV too narrow, and can close."], "structure": {"cell": {"a": 6.013, "b": 13.761, "c": 6.072}, "sites": [["Rb", "4g", 0, 0.25, 0.2365], ["Cu", "4c", 0, 0, 0], ["Zn", "4b", 0.25, 0, 0.5], ["Se", "8m", 0, 0.1075, 0.7188]], "relaxed_in": "r²SCAN+rVV10", "starting_structure": "a calculated one from the Alexandria database"}, "values": {"mean_charges_e": {"Rb": 0.82, "Cu": 0.27, "Zn": 0.79, "Se": -0.94}, "mean_basin_volumes_Å3": {"Rb": 27.9, "Cu": 18.1, "Zn": 13.8, "Se": 32.9}}, "ground_state": {"method": "r²SCAN+rVV10", "program": "our DFT code", "energy_above_hull_meV_per_atom": 49, "magnetic_order": "none"}, "run_times": {"this_property": ["Our DFT code, r²SCAN+rVV10 single point with Bader charges (10 atoms, 144 k-points): 40 s on 4 vCPUs (Intel Xeon)."]}}